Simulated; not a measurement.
{"formula": "CaMnIn2Cl6", "space_group": "R-3", "property": "altermagnetism and spin splitting", "method": {"name": "r²SCAN+U+rVV10 (U = 1.7 eV on Mn)", "program": "dft", "known_error": "Its classing of a given order agreed with a second analysis for all 137 antiferromagnets in our tests, so it is as sure as the calculated order and structure."}, "notes": ["In the calculated order, spins are opposed in all of the Mn–Mn pairs at 7.14 Å and in none at 7.34 Å. The real crystal's pattern can be another.", "The remaining notes are on the crystal's structure and ground state.", "In our tests on five chlorides and bromides, the gap in r²SCAN with a U was up to 1.5 eV too narrow.", "r²SCAN+U+rVV10 can choose the wrong magnetic order, or give one to a crystal that really has none."], "values": {"is_altermagnet": false, "largest_spin_moment_within_a_sphere_μB": 4.48}, "structure": {"cell": {"a": 7.342, "c": 17.243}, "sites": [["Ca", "3a", 0, 0, 0], ["Mn", "3b", 0, 0, 0.5], ["In", "6c", 0, 0, 0.2646], ["Cl", "18f", 0.0186, 0.4412, 0.2508]], "relaxed_in": "r²SCAN+U+rVV10 (U = 1.7 eV on Mn)", "starting_structure": "a calculated one from the Alexandria database"}, "ground_state": {"method": "r²SCAN+U+rVV10", "program": "dft", "energy_above_hull_meV_per_atom": 27, "magnetic_order": "antiferromagnetic"}, "notes_on_the_results": {"notes": ["It isn't an altermagnet, since a translation takes one spin's atoms to the other's, which makes the two spins' bands the same at every k-point. None of the orders that were searched is one.", "The remaining notes are on the crystal's structure and ground state.", "The spins lie 7.1 Å or more apart and hardly couple, so they would be paramagnetic at all but the lowest temperatures."]}}